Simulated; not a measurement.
{"formula": "Zr4TiZn3", "space_group": "P4/mmm", "property": "magnetic ground state among collinear orders", "method": {"name": "r²SCAN", "program": "dft", "known_error": "On metals with no moment on V to Ni or in an f shell in our tests, it told rightly whether a magnet has a net moment or is an antiferromagnet in 4 of 7, gave moments to 7 of 18 that have no magnetic order, and made weak magnets' moments several times too large. Its competing phases and elements may have used any of our builds. Put on one zero, their energies agreed within 0.13 meV per atom in nine of ten, but about one magnetic run in fifty ended in another state."}, "notes": ["The moments are spins alone, and a site's is that within a sphere whose radius is about 0.4 of its atom's shortest bond."], "caution": "Some of these results are doubtful; see the notes after them.", "structure": {"cell": {"a": 3.342, "c": 13.624}, "sites": [["Zr", "2g", 0, 0, 0.1322], ["Zr", "2g", 0, 0, 0.378], ["Ti", "1c", 0.5, 0.5, 0], ["Zn", "1d", 0.5, 0.5, 0.5], ["Zn", "2h", 0.5, 0.5, 0.2548]], "relaxed_in": "r²SCAN", "starting_structure": "a calculated one from the Alexandria database"}, "values": {"magnetic_order": "antiferromagnetic", "kind_of_order_is_decided_in_this_method": true, "net_moment_μB_per_formula_unit": 0.0, "site_moments_μB": {"Ti": [1.37, -1.37]}, "list_of_orders": [{"order": "the ground state's order (spins opposed in all of the Ti–Ti pairs at 3.34 Å and all at 13.62 Å)", "energy_meV_per_magnetic_atom": -156}, {"order": "spins opposed in all of the Ti–Ti pairs at 3.34 Å and none at 13.62 Å", "energy_meV_per_magnetic_atom": -154}, {"order": "spins opposed in half of the Ti–Ti pairs at 3.34 Å and all at 13.62 Å (0.9 μB on Ti)", "energy_meV_per_magnetic_atom": -56}, {"order": "spins opposed in none of the Ti–Ti pairs at 3.34 Å and all at 13.62 Å (1.0 μB on Ti)", "energy_meV_per_magnetic_atom": -3.4}, {"order": "parallel spins (1.0 μB on Ti)", "energy_meV_per_magnetic_atom": 0}]}, "ground_state": {"method": "r²SCAN", "program": "dft", "energy_above_hull_meV_per_atom": 15}, "notes_on_the_results": {"notes": ["By their coarse meshes of k-points, the list's energies can be several meV off.", "Spins are opposed in all of the Ti–Ti pairs at 3.34 Å and in none at 4.73 Å. The spins form alternating (111) layers, 2.3 Å apart. Only some starts reach its moments, and DFT often gives such a metal moments that the real one lacks, so this one's may not be real.", "This is the lowest state found from 15 collinear starts. The list's distances and energies, per Ti, are from rougher runs with fewer k-points, on one structure close to the final one. With the two compared states relaxed and with the full k-points, this state lies 125 meV per Ti below the state without moments."]}}